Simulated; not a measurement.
{"step": "Si–Si + H₂ → Si–H + H–Si", "site": "a vacancy of O", "place": "1.8 Å into the amorphous SiO₂ from interface 1, amorphous InGaZnO₄ under amorphous SiO₂", "stack": "amorphous SiO₂ on amorphous InGaZnO₄ (model 2)", "series": ["the reactions of one O vacancy (at O204, a vacancy of O) in a stack of amorphous SiO₂ on amorphous InGaZnO₄ (model 2), by the reagent", "the step Si–Si + H₂ → Si–H + H–Si, at the O vacancy of amorphous SiO₂ in a stack of amorphous SiO₂ on amorphous InGaZnO₄ (model 2), by its depth at interface 1, amorphous InGaZnO₄ under amorphous SiO₂"], "model": "The clean cell has 245 atoms and is 11.0 × 11.0 Å in the plane. It repeats 14 Å of amorphous InGaZnO₄ and 13 Å of amorphous SiO₂, with no vacuum. The periodic stack has 14 Å of amorphous InGaZnO₄ and 13 Å of amorphous SiO₂, with two abrupt interfaces and no hydrogen. Both glasses were melted and quenched together, with walls to keep their cations from mixing, on the learned potential NEP89, and then annealed on the learned potential PET-MAD, while a restraint kept the layers from polarising along the normal. This one was chosen from 8 that r²SCAN relaxed, by their energies, gaps, built-in fields and odd coordinations. r²SCAN aged it by keeping whichever of 280 local disturbances lowered it, and relaxed its atoms and its period at a fixed area. It is one model of many possible local structures.", "method": "Plane-wave PAW DFT in our DFT code, with waves that fade out about a cutoff of 510 eV and end at 561, the one k-point (¼, ¼, ¼) and 0.01 eV of Gaussian smearing. A model of springs sketched routes for this step, with its possible partners and the sides from which they meet. A learned potential followed those, and proposed 2 routes. The meta-GGA r²SCAN took a single point at each one's top, and relaxed the ends of the lowest 1, with all atoms free in a fixed lattice. It ran a climbing-image nudged elastic band of five inner images on 1 of them. The screened hybrid HSE06 then relaxed that route's ends and band again. The values in the double range-separated hybrid HISS are single points on HSE06's structures. The values in r²SCAN+rVV10 and the GGA RPBE are single points on r²SCAN's structures. The periodic images of each stage's fitted dipole are removed by this study's own model of layered dielectrics. Every functional's start, top and end were solved with a search for lower electronic states. This is one step at one site of one model, and another mechanism can be lower. The energies have no vibrations, tunnelling or temperature.", "known_errors": "Against 10 measured activation energies of H₂'s reaction with dangling bonds and of the H's loss, with zero-point terms, HSE06 was 0.35 eV off on average (16% of their size). That missed our marks, but beat predicting no change between like cases. The others' mean misses were: HISS 0.36 eV (17%), r²SCAN 0.39 eV (18%). At the Si and Ge of a channel, its barriers counted from H₂ in the gas were on average 0.33 eV too low (21%), and its energies to free an H atom 0.48 eV too high (18%). Some of the measured barriers count from H₂ dissolved in the oxide, which could move that first error by 0.1 eV (6%) either way. Those are all in Si, SiGe, SiC or SiO₂, and no other material's, passivant's or step's energy was checked. In 162 cases drawn at random, a wider search from another seed found a top over 0.1 eV lower in r²SCAN for 11, by up to 1.05 eV (65% of its barrier). In 124 cases, VASP's r²SCAN barrier on the same structures differed by 0.01 eV on average (0.9%). A site alone was relaxed once from the clean stack's structure, with no search for lower forms. ", "notes": ["In HSE06 an atom over 5 Å away moves by over 0.4 Å between the ends, so the energies may include a change in the stack itself."], "conventions": "The reaction energy is the end's less the start's. Each is this route's own local minimum, with the reactants or the products side by side, and their lowest form can lie well under it. Atoms keep their numbers in the clean stack, but for added ones and the site's own H, which follow those, and z runs across the layers. Each near atom is given in one periodic image, so a bond may cross the cell's edge. An IAO charge is an atom's charge in our DFT code's intrinsic atomic orbitals.", "bonds_in_HSE06": {"broken": ["In34–O192", "Si157–Si164", "H246–H247"], "formed": ["In36–O192", "Si157–H247", "Si164–H246"]}, "barrier_eV": {"HSE06": 1.62, "HISS": 1.71, "r²SCAN": 1.56, "r²SCAN+rVV10": 1.55, "RPBE": 1.72}, "reverse_barrier_eV": {"HSE06": 3.42, "HISS": 3.82, "r²SCAN": 3.38, "r²SCAN+rVV10": 3.39, "RPBE": 2.73}, "reaction_energy_eV": {"HSE06": -1.8, "HISS": -2.11, "r²SCAN": -1.82, "r²SCAN+rVV10": -1.84, "RPBE": -1.01}, "eV over the neutral site alone and H₂ in the gas": {"start": {"HSE06": 0.17, "HISS": 0.11, "r²SCAN": 0.09, "r²SCAN+rVV10": -0.01, "RPBE": 0.44}, "top": {"HSE06": 1.78, "HISS": 1.82, "r²SCAN": 1.65, "r²SCAN+rVV10": 1.54, "RPBE": 2.16}, "end": {"HSE06": -1.63, "HISS": -2.0, "r²SCAN": -1.73, "r²SCAN+rVV10": -1.85, "RPBE": -0.57}}, "agreement_of_the_functionals": {"spread_of_the_barrier": "0.17 eV, or 10% of HSE06's barrier", "all_give_the_reaction_energy_one_sign": true}, "paths": {"HSE06": {"distance_along_it_angstrom": [0.0, 0.77, 2.03, 3.35, 4.46, 5.69, 6.79], "uncorrected_energy_eV": [0.0, 0.05, 0.3, 1.62, -1.12, -1.77, -1.8], "lengths_angstrom": {"In34–O192": [2.35, 2.34, 2.36, 2.38, 2.39, 2.48, 2.99], "In36–O192": [3.07, 3.09, 3.08, 3.04, 2.97, 2.84, 2.35], "Si157–Si164": [2.51, 2.52, 2.58, 2.87, 3.32, 3.64, 3.7], "Si157–H247": [3.07, 2.94, 2.67, 2.09, 1.45, 1.45, 1.45], "Si164–H246": [2.81, 2.66, 2.51, 1.74, 1.47, 1.46, 1.46], "H246–H247": [0.74, 0.74, 0.74, 0.96, 1.77, 2.11, 2.18]}}, "r²SCAN": {"distance_along_it_angstrom": [0.0, 0.99, 1.79, 2.91, 4.04, 5.17, 6.26], "uncorrected_energy_eV": [0.0, 0.1, 0.38, 1.56, -1.05, -1.77, -1.82], "lengths_angstrom": {"In34–O192": [2.36, 2.35, 2.37, 2.39, 2.4, 2.46, 2.95], "In36–O192": [3.06, 3.07, 3.06, 3.01, 2.95, 2.84, 2.38], "Si157–Si164": [2.53, 2.56, 2.63, 2.91, 3.32, 3.63, 3.71], "Si157–H247": [3.08, 2.83, 2.59, 2.08, 1.45, 1.44, 1.45], "Si164–H246": [2.84, 2.68, 2.45, 1.75, 1.48, 1.46, 1.46], "H246–H247": [0.74, 0.74, 0.75, 0.98, 1.8, 2.11, 2.22]}}}, "hydrogen's_vibrations_in_r²SCAN": {"moving_atoms_with_all_others_held": ["H246", "H247"], "harmonic_modes_per_cm": {"start": [253, 273, 343, 386, 478, 4402], "top": ["1131i", 438, 1011, 1093, 1715, 1903], "end": [788, 836, 868, 930, 2295, 2386], "H₂ in the gas": [4437]}, "zero_point_energy_to_add_eV": {"barrier": {"H": 0.001, "D": 0.001}, "top_over_H₂_in_the_gas": {"H": 0.11, "D": 0.08}, "reverse_barrier": {"H": -0.121, "D": -0.085}, "reaction_energy": {"H": 0.122, "D": 0.086}}}, "rates": {"about": "Estimates as (kT/h) exp(−barrier/kT), with any zero-point term above, and with no entropy or tunnelling. They are for atoms that already lie as at that end, so the supply of a reactant isn't in them. A barrier under 0.15 eV has none, nor has a path with no top between its ends, or an end that is held or that lies over a dip. The isotope ratio is from the harmonic partition functions of the modes above. An error of 0.1 eV is a factor of 18 at 125 °C, and of 6 at 400 °C.", "forward at 125 °C": {"log10_per_second": {"HSE06": -7.6, "HISS": -8.7, "r²SCAN": -6.8, "r²SCAN+rVV10": -6.7, "RPBE": -8.9}, "spread_in_decades": 2.2, "rate_over_that_with_D_for_every_moving_H": 2.0}, "forward at 400 °C": {"log10_per_second": {"HSE06": 1.0, "HISS": 0.3, "r²SCAN": 1.5, "r²SCAN+rVV10": 1.5, "RPBE": 0.3}, "spread_in_decades": 1.2, "rate_over_that_with_D_for_every_moving_H": 2.0}, "reverse at 125 °C": {"log10_per_second": {"HSE06": -28.8, "HISS": -33.9, "r²SCAN": -28.3, "r²SCAN+rVV10": -28.5, "RPBE": -20.1}, "spread_in_decades": 13.8, "rate_over_that_with_D_for_every_moving_H": 2.8}, "reverse at 400 °C": {"log10_per_second": {"HSE06": -11.6, "HISS": -14.5, "r²SCAN": -11.3, "r²SCAN+rVV10": -11.3, "RPBE": -6.4}, "spread_in_decades": 8.1, "rate_over_that_with_D_for_every_moving_H": 2.0}}, "electrons_in_HSE06": {"gap of amorphous InGaZnO₄, eV": 2.62, "start": {"iao_charges": {"H246": 0.0, "H247": 0.01, "Si164": 1.38, "Si157": 1.33}, "localised orbitals over the valence edge of amorphous InGaZnO₄": [{"eV": 0.11, "spin": "both", "filling": 1.0, "largest_shares": {"Si164": 0.23, "Si157": 0.2, "O210": 0.1, "O177": 0.09}}]}, "top": {"iao_charges": {"H246": -0.05, "H247": 0.04, "Si164": 1.6, "Si157": 1.18}, "localised orbitals over the valence edge of amorphous InGaZnO₄": [{"eV": 1.76, "spin": "both", "filling": 1.0, "largest_shares": {"Si157": 0.26, "H246": 0.18, "H247": 0.16, "O210": 0.07}}]}, "end": {"iao_charges": {"H246": -0.17, "H247": -0.17, "Si164": 1.58, "Si157": 1.47}}}, "ends_in_HSE06": {"start": [{"atom": "H246", "bonds_angstrom": {"H247": 0.744}}, {"atom": "H247", "bonds_angstrom": {"H246": 0.744}}, {"atom": "Si164", "bonds_angstrom": {"O210": 1.613, "O237": 1.637, "O95": 1.651, "Si157": 2.515}, "bond_angles_degrees": [99.5, 101.4, 101.9, 102.7, 111.2, 139.1]}, {"atom": "Si157", "bonds_angstrom": {"O177": 1.632, "O186": 1.656, "O233": 1.66, "Si164": 2.515}, "bond_angles_degrees": [94.5, 103.0, 103.0, 111.6, 114.5, 127.7]}], "end": [{"atom": "H246", "bonds_angstrom": {"Si164": 1.461}}, {"atom": "H247", "bonds_angstrom": {"Si157": 1.449}}, {"atom": "Si164", "bonds_angstrom": {"H246": 1.461, "O95": 1.608, "O210": 1.614, "O237": 1.62}, "bond_angles_degrees": [108.0, 108.7, 108.8, 109.7, 110.4, 111.2]}, {"atom": "Si157", "bonds_angstrom": {"H247": 1.449, "O177": 1.631, "O186": 1.639, "O233": 1.648}, "bond_angles_degrees": [106.3, 108.1, 108.2, 109.3, 111.5, 113.4]}]}, "near_atoms_in_HSE06_angstrom": {"start": {"H247": [0.47, -1.28, 0.86], "H246": [-0.05, -1.38, 1.38], "Si164": [-1.01, 1.13, 0.58], "Si157": [-1.23, -0.27, -1.5], "O237": [-2.2, 0.53, 1.52], "O95": [0.13, 1.51, 1.71], "O210": [-1.41, 2.57, -0.03], "O177": [-2.05, -1.47, -0.77], "O233": [-0.01, -0.86, -2.46], "O134": [2.27, -2.04, -0.51], "O186": [-2.32, 0.31, -2.61], "Si156": [-2.41, -2.66, 0.26], "O180": [2.8, 2.04, -1.22], "In36": [1.54, -2.31, -2.35], "O102": [-2.47, -2.11, 1.77], "Si160": [-3.02, -0.67, 2.22], "O116": [2.1, -1.38, 2.99], "O76": [0.34, 1.9, -3.4], "O104": [-1.21, -3.73, 0.27], "Si152": [0.42, 1.95, 3.25], "Si174": [-2.19, 3.6, -0.96], "O220": [0.72, 0.58, 4.09], "Zn56": [0.18, 0.24, -4.29], "O140": [1.44, -3.78, 2.12], "Zn58": [2.05, 2.6, -3.09], "Si143": [2.71, -2.79, 2.51], "O79": [-2.29, 3.24, -2.53], "Zn44": [-3.42, -1.04, -3.54], "O200": [-0.43, -3.42, 4.03], "O192": [3.06, -4.98, -2.47], "In34": [4.98, 5.17, -3.51]}, "top, those over 0.1 Å from the start": {"H247": [0.0, 0.0, 0.0], "H246": [0.47, 0.01, 0.84], "Si164": [-0.86, 1.13, 0.8], "Si157": [-1.26, -0.36, -1.62], "O237": [-2.04, 0.37, 1.56], "O95": [0.02, 1.86, 1.97], "O210": [-1.28, 2.38, -0.1], "O177": [-2.06, -1.57, -0.83], "O233": [-0.09, -1.03, -2.65], "O186": [-2.38, 0.21, -2.71], "O102": [-2.46, -2.22, 1.74], "Si160": [-2.97, -0.78, 2.22], "O104": [-1.23, -3.83, 0.25], "Si152": [0.48, 2.11, 3.5], "Si174": [-2.1, 3.46, -0.96], "O220": [0.76, 0.67, 4.2], "O140": [1.37, -3.7, 2.15], "O79": [-2.25, 3.15, -2.53], "Zn44": [-3.5, -1.13, -3.6], "O200": [-0.44, -3.34, 4.09]}, "end, those over 0.1 Å from the start": {"H247": [-0.38, 0.42, -1.33], "H246": [-0.08, 0.08, 0.81], "Si164": [-0.96, 1.18, 1.21], "Si157": [-1.11, -0.62, -2.02], "O237": [-2.31, 0.61, 1.88], "O95": [-0.18, 2.11, 2.27], "O210": [-1.38, 2.09, -0.06], "O177": [-1.77, -1.63, -0.93], "O233": [-0.04, -1.35, -3.03], "O134": [2.21, -2.02, -0.67], "O186": [-2.32, 0.01, -2.93], "Si156": [-2.39, -2.69, 0.14], "In36": [1.75, -2.56, -2.54], "O102": [-2.38, -2.03, 1.62], "Si160": [-3.07, -0.76, 2.29], "O116": [2.02, -1.24, 3.03], "O76": [0.47, 1.78, -3.54], "O104": [-1.45, -3.98, 0.34], "Si152": [0.51, 2.22, 3.71], "Si174": [-2.08, 3.26, -0.9], "O220": [0.79, 0.74, 4.31], "Zn56": [0.28, 0.13, -4.45], "O140": [1.3, -3.63, 2.2], "Si143": [2.6, -2.66, 2.53], "O79": [-2.17, 2.99, -2.49], "Zn44": [-3.59, -1.22, -3.72], "O200": [-0.47, -3.27, 4.16], "O192": [2.76, -4.68, -2.48], "In34": [5.22, 5.09, -3.66]}}, "run_times": ["r²SCAN relaxation in our DFT code (245 atoms): 64 s on 16 vCPUs (AMD EPYC).", "r²SCAN single point with a search for lower states in our DFT code, 5 runs (244 to 246 atoms): 119 to 209 s each on 16 vCPUs (AMD EPYC).", "sketches of the reaction's routes from a model of springs: 5 s on 2 vCPUs (AMD EPYC).", "searches for saddles and their ends with a learned potential, and not DFT (246 atoms): 118 s on one shared H100.", "r²SCAN single point in our DFT code, 2 runs (246 atoms): 67 to 84 s each on 16 vCPUs (AMD EPYC, Intel Xeon).", "r²SCAN relaxation of a reaction's end in our DFT code, 3 runs (244 to 246 atoms): 126 to 146 s each on 16 vCPUs (AMD EPYC).", "r²SCAN elastic band in our DFT code (246 atoms): 1,189 s on 16 vCPUs (AMD EPYC).", "HSE06 relaxation in our DFT code (245 atoms): 499 s on 16 vCPUs (AMD EPYC).", "HSE06 single point with a search for lower states in our DFT code, 4 runs (244 to 246 atoms): 36 to 41 s each on one H200.", "HSE06 relaxation of a reaction's end in our DFT code, 3 runs (244 to 246 atoms): 14 to 28 s each on one H200.", "HSE06 elastic band in our DFT code (246 atoms): 143 s on one H200.", "HSE06 single point with a search for lower states in our DFT code (246 atoms): 41 s on one H100.", "HISS single point with a search for lower states in our DFT code (246 atoms): 64 s on one H100.", "HISS single point with a search for lower states in our DFT code, 4 runs (244 to 246 atoms): 58 to 62 s each on one H200.", "RPBE single point with a search for lower states in our DFT code, 5 runs (244 to 246 atoms): 85 to 146 s each on 16 vCPUs (AMD EPYC).", "r²SCAN+rVV10 single point with a search for lower states in our DFT code, 5 runs (244 to 246 atoms): 113 to 198 s each on 16 vCPUs (AMD EPYC).", "r²SCAN displacements of hydrogen in our DFT code, 3 runs (246 atoms): 323 to 521 s each on 16 vCPUs (AMD EPYC, Intel Xeon)."]}